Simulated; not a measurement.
{"material": "Ru(0001) on Mg₂SiO₄(100) (olivine structure)", "family": "metal films on oxides and halides", "design": {"metal": "Ru(0001)", "substrate": "Mg2SiO4(100)"}, "interface": "Ru(0001) on Mg₂SiO₄(100) (olivine structure)", "metal_structure": "hcp", "model": "A clean film on a clean face, at 0 K. It is strained to a common cell with at least six of its atoms to a layer, and never to a smaller one or a multiple of that, even where the two lattices match, so it usually meets the face at many different sites. The work of adhesion is the work to part them, or twice the metal's surface energy if that is less. The contact angle follows from it by the Young–Dupré equation.", "method": "r²SCAN+rVV10 with PAW at 450 eV, in the DFT code. The learned potential PET-MAD searched for the face's reconstruction and the film's placing, and DFT relaxed the lowest that it found, with the ceramic's lower half held and the film's outer layers rigid. There is no dipole correction. Each material's crystal and surface energy, and an insulator's band edges, were calculated once beforehand, and aren't among this design's timed runs.", "check_against_measurements": {"summary": "The work of adhesion was compared with published wetting, mostly read at second hand (Harding 1970, Ogino 1973, Li 1992, Gladkikh 2015, and others). Nearly all is of liquid drops, whose works were divided by 0.78, the median ratio of the liquids' measured tensions to the calculated surface energies. On 46 pairs, changes were 0.73 J/m² off, against 0.84 for predicting none, but changes of substrate alone were no better than predicting none, and Fe, Co and Ni on silica came out about 1 J/m² too low. So the least change is supported only for a change of metal. A single contact angle, fitted to all pairs, does better, at 0.60. Pairs that reacted in the laboratory were left out, though some are allowed here, such as Ti on MgO. The angle was not scored, and the height and the barrier are unchecked. Three pairs that were found later, on Y₂O₃ and BaTiO₃, were missed by 0.4 to 0.6 J/m², and leave those figures nearly as they are. Only 16 of the listed crystals were compared, so the rest are unchecked, as are films of Sb, Bi and compounds.", "properties": {"work of adhesion": {"bar": "missed, with an error in a change of 0.73 J/m² where at most 0.45 was allowed, and 73% of signs right where 80% were needed", "least_change_taken_as_resolved": "0.8 J/m²"}}, "failed": {"a work of adhesion's change between two substrates": "an error in a change of 0.68 J/m², against a bar of 0.45 and 0.60 for predicting no change"}}, "work_of_adhesion_J_per_m2": 1.06, "work_to_part_J_per_m2": 1.06, "work_to_part_before_sides_relax_J_per_m2": 1.24, "work_to_part_by_PET_MAD_J_per_m2": 0.57, "given_back_as_sides_relax_J_per_m2": {"film": 0.07, "ceramic": 0.11}, "contact_angle_degrees": 132, "metal_surface_energy_J_per_m2": 3.24, "ceramic_surface_energy_mean_of_both_faces_J_per_m2": 1.37, "first_layer_above_highest_ceramic_atom_angstrom": 2.28, "first_layer_to_nearest_ceramic_atom": {"Ru–Mg": {"least_angstrom": 2.64, "mean_angstrom": 3.09, "film_atoms": 14, "film_atoms_near_the_least": 7, "near_means_within_angstrom": 0.35}, "Ru–O": {"least_angstrom": 2.38, "mean_angstrom": 3.08, "film_atoms": 14, "film_atoms_near_the_least": 4, "near_means_within_angstrom": 0.35}, "Ru–Si": {"least_angstrom": 3.32, "mean_angstrom": 3.86, "film_atoms": 14, "film_atoms_near_the_least": 7, "near_means_within_angstrom": 0.35}}, "in_the_top_angstrom_of_a_cell_of_the_bare_face": "1 Mg, 2 O and 1 Si", "area_angstrom2": 84.7, "film_principal_strains": [0.0159, -0.0531], "angle_as_laid_between_film_shortest_in_plane_bond_and_face_shortest_repeat_degrees": 28.3, "k_mesh": [5, 2, 1], "electron_barrier_with_HSE06_edges_eV": 3.54, "ceramic_HSE06_gap_on_its_mesh_eV": 6.75, "barrier_range_over_the_middle_atoms_eV": 0.42, "barrier_definition": "The bulk's HSE06 conduction edge, lined up on the electrostatic potential at the slab's middle atoms, less the slab's r²SCAN+rVV10 Fermi level. The range is the span of those atoms' line-ups. That span is between single sites of a thin, relaxed slab, and isn't the mean's error. In 173 test designs the innermost atoms alone moved the mean by at most about 0.25 eV.", "bulk_HSE06_and_r2SCAN_edges_seconds_on_16_CPUs": 66, "crystals": ["Mg₂SiO₄ is indexed in Pnma, with a = 10.146 Å, b = 5.956 Å, c = 4.743 Å, as DFT relaxed it. It started from the Crystallography Open Database's entry 9014297, which PET-MAD relaxed first."], "structure_relaxed_by_PET_MAD": {"cell_angstrom": [[0.0, 4.743, 0.0], [-17.867, 0.0, 0.0], [0.0, 0.0, 28.733]], "elements": ["Mg", "Mg", "Mg", "O", "O", "O", "O", "O", "O", "Si", "Si", "Si", "O", "O", "O", "O", "O", "O", "Mg", "Mg", "Mg", "Mg", "Mg", "Mg", "O", "O", "O", "O", "O", "O", "Si", "Si", "Si", "O", "O", "O", "O", "O", "O", "Mg", "Mg", "Mg", "Mg", "Mg", "Mg", "O", "O", "O", "O", "O", "O", "Si", "Si", "Si", "O", "O", "O", "O", "O", "O", "Mg", "Mg", "Mg", "Mg", "Mg", "Mg", "O", "O", "O", "O", "O", "O", "Si", "Si", "Si", "O", "O", "O", "O", "O", "O", "Mg", "Mg", "Mg", "Ru", "Ru", "Ru", "Ru", "Ru", "Ru", "Ru", "Ru", "Ru", "Ru", "Ru", "Ru", "Ru", "Ru", "Ru", "Ru", "Ru", "Ru", "Ru", "Ru", "Ru", "Ru", "Ru", "Ru", "Ru", "Ru", "Ru", "Ru", "Ru", "Ru", "Ru", "Ru", "Ru", "Ru", "Ru", "Ru", "Ru", "Ru", "Ru", "Ru", "Ru", "Ru", "Ru", "Ru", "Ru", "Ru", "Ru", "Ru", "Ru", "Ru", "Ru", "Ru", "Ru", "Ru", "Ru", "Ru"], "positions_angstrom": [[-1.492, 2.573, 5.5], [-7.447, 2.573, 5.5], [-13.403, 2.573, 5.5], [-3.137, 3.409, 5.678], [-9.093, 3.409, 5.678], [-15.049, 3.409, 5.678], [-5.801, 3.409, 5.678], [-11.757, 3.409, 5.678], [-17.712, 3.409, 5.678], [-4.469, 2.757, 6.356], [-10.425, 2.757, 6.356], [-16.38, 2.757, 6.356], [-4.469, 1.166, 6.511], [-10.424, 1.166, 6.511], [-16.38, 1.166, 6.511], [-1.491, 1.255, 6.859], [-7.447, 1.255, 6.859], [-13.402, 1.255, 6.859], [-17.819, 0.024, 7.341], [-5.908, 0.024, 7.341], [-11.864, 0.024, 7.341], [-3.03, 0.024, 7.342], [-8.986, 0.024, 7.342], [-14.941, 0.024, 7.342], [-4.469, 3.463, 7.875], [-10.424, 3.463, 7.875], [-16.38, 3.463, 7.875], [-1.491, 3.612, 8.245], [-7.446, 3.612, 8.245], [-13.402, 3.612, 8.245], [-1.49, 2.004, 8.363], [-7.446, 2.004, 8.363], [-13.402, 2.004, 8.363], [-2.788, 1.299, 9.05], [-8.743, 1.299, 9.05], [-14.699, 1.299, 9.05], [-0.193, 1.299, 9.05], [-6.149, 1.299, 9.05], [-12.104, 1.299, 9.05], [-4.467, 2.33, 9.618], [-10.422, 2.33, 9.618], [-16.378, 2.33, 9.618], [-1.495, 4.714, 10.229], [-7.441, 4.711, 10.226], [-13.402, 4.687, 10.194], [-3.163, 3.67, 10.758], [-9.094, 3.665, 10.761], [-15.117, 3.676, 10.735], [-5.762, 3.671, 10.752], [-11.69, 3.676, 10.735], [-17.713, 3.666, 10.764], [-4.464, 4.379, 11.442], [-10.397, 4.378, 11.442], [-16.41, 4.379, 11.443], [-4.46, 1.245, 11.54], [-10.383, 1.245, 11.535], [-16.423, 1.246, 11.535], [-1.498, 1.063, 12.034], [-7.433, 1.065, 12.012], [-13.402, 1.089, 11.863], [-0.052, 2.386, 12.509], [-5.974, 2.375, 12.496], [-11.936, 2.377, 12.441], [-2.955, 2.378, 12.503], [-8.88, 2.385, 12.501], [-14.868, 2.377, 12.437], [-4.463, 3.633, 12.932], [-10.398, 3.631, 12.935], [-16.406, 3.632, 12.935], [-1.518, 3.51, 13.379], [-7.413, 3.511, 13.357], [-13.405, 3.515, 13.227], [-1.518, 0.358, 13.554], [-7.409, 0.358, 13.531], [-13.404, 0.364, 13.371], [-2.864, 1.029, 14.216], [-8.73, 1.012, 14.25], [-14.756, 1.013, 14.016], [-0.195, 1.013, 14.273], [-6.059, 1.029, 14.181], [-12.053, 1.011, 14.02], [-4.467, -0.006, 14.489], [-10.436, 0.062, 14.458], [-16.362, 0.054, 14.462], [-4.429, 3.495, 16.868], [-3.128, 5.91, 16.742], [-6.988, 3.532, 16.813], [-5.73, 5.912, 16.76], [-9.55, 3.526, 16.866], [-8.306, 5.922, 16.75], [-12.089, 3.553, 16.855], [-10.836, 5.956, 16.908], [-14.629, 3.554, 16.851], [-13.355, 5.952, 16.853], [-17.169, 3.522, 16.865], [-15.878, 5.953, 16.899], [-19.736, 3.531, 16.806], [-18.414, 5.919, 16.74], [-5.707, 4.376, 18.906], [-4.424, 6.699, 18.901], [-8.249, 4.386, 18.911], [-6.98, 6.732, 18.883], [-10.806, 4.373, 18.948], [-9.517, 6.74, 18.944], [-13.36, 4.39, 18.947], [-12.09, 6.765, 18.964], [-15.913, 4.373, 18.945], [-14.629, 6.764, 18.962], [-18.471, 4.385, 18.906], [-17.201, 6.734, 18.938], [-3.144, 4.377, 18.902], [-19.739, 6.729, 18.874], [-4.426, 3.559, 21.105], [-3.149, 5.93, 21.105], [-6.978, 3.559, 21.105], [-5.702, 5.93, 21.105], [-9.53, 3.559, 21.105], [-8.254, 5.93, 21.105], [-12.083, 3.559, 21.105], [-10.807, 5.93, 21.105], [-14.635, 3.559, 21.105], [-13.359, 5.93, 21.105], [-17.188, 3.559, 21.105], [-15.912, 5.93, 21.105], [-19.74, 3.559, 21.105], [-18.464, 5.93, 21.105], [-5.702, 4.349, 23.233], [-4.426, 6.721, 23.233], [-8.254, 4.349, 23.233], [-6.978, 6.721, 23.233], [-10.807, 4.349, 23.233], [-9.53, 6.721, 23.233], [-13.359, 4.349, 23.233], [-12.083, 6.721, 23.233], [-15.912, 4.349, 23.233], [-14.635, 6.721, 23.233], [-18.464, 4.349, 23.233], [-17.188, 6.721, 23.233], [-3.149, 4.349, 23.233], [-19.74, 6.721, 23.233]]}, "structure_relaxed_by_DFT": {"cell_angstrom": [[0.0, 4.743, 0.0], [-17.867, 0.0, 0.0], [0.0, 0.0, 28.733]], "elements": ["Mg", "Mg", "Mg", "O", "O", "O", "O", "O", "O", "Si", "Si", "Si", "O", "O", "O", "O", "O", "O", "Mg", "Mg", "Mg", "Mg", "Mg", "Mg", "O", "O", "O", "O", "O", "O", "Si", "Si", "Si", "O", "O", "O", "O", "O", "O", "Mg", "Mg", "Mg", "Mg", "Mg", "Mg", "O", "O", "O", "O", "O", "O", "Si", "Si", "Si", "O", "O", "O", "O", "O", "O", "Mg", "Mg", "Mg", "Mg", "Mg", "Mg", "O", "O", "O", "O", "O", "O", "Si", "Si", "Si", "O", "O", "O", "O", "O", "O", "Mg", "Mg", "Mg", "Ru", "Ru", "Ru", "Ru", "Ru", "Ru", "Ru", "Ru", "Ru", "Ru", "Ru", "Ru", "Ru", "Ru", "Ru", "Ru", "Ru", "Ru", "Ru", "Ru", "Ru", "Ru", "Ru", "Ru", "Ru", "Ru", "Ru", "Ru", "Ru", "Ru", "Ru", "Ru", "Ru", "Ru", "Ru", "Ru", "Ru", "Ru", "Ru", "Ru", "Ru", "Ru", "Ru", "Ru", "Ru", "Ru", "Ru", "Ru", "Ru", "Ru", "Ru", "Ru", "Ru", "Ru", "Ru", "Ru"], "positions_angstrom": [[-1.492, 2.573, 5.5], [-7.447, 2.573, 5.5], [-13.403, 2.573, 5.5], [-3.137, 3.409, 5.678], [-9.093, 3.409, 5.678], [-15.049, 3.409, 5.678], [-5.801, 3.409, 5.678], [-11.757, 3.409, 5.678], [-17.712, 3.409, 5.678], [-4.469, 2.757, 6.356], [-10.425, 2.757, 6.356], [-16.38, 2.757, 6.356], [-4.469, 1.166, 6.511], [-10.424, 1.166, 6.511], [-16.38, 1.166, 6.511], [-1.491, 1.255, 6.859], [-7.447, 1.255, 6.859], [-13.402, 1.255, 6.859], [-17.819, 0.024, 7.341], [-5.908, 0.024, 7.341], [-11.864, 0.024, 7.341], [-3.03, 0.024, 7.342], [-8.986, 0.024, 7.342], [-14.941, 0.024, 7.342], [-4.469, 3.463, 7.875], [-10.424, 3.463, 7.875], [-16.38, 3.463, 7.875], [-1.491, 3.612, 8.245], [-7.446, 3.612, 8.245], [-13.402, 3.612, 8.245], [-1.49, 2.004, 8.363], [-7.446, 2.004, 8.363], [-13.402, 2.004, 8.363], [-2.788, 1.299, 9.05], [-8.743, 1.299, 9.05], [-14.699, 1.299, 9.05], [-0.193, 1.299, 9.05], [-6.149, 1.299, 9.05], [-12.104, 1.299, 9.05], [-4.467, 2.33, 9.618], [-10.422, 2.33, 9.618], [-16.378, 2.33, 9.618], [-1.494, 4.71, 10.194], [-7.437, 4.713, 10.201], [-13.4, 4.695, 10.184], [-3.163, 3.674, 10.743], [-9.082, 3.669, 10.765], [-15.108, 3.677, 10.734], [-5.771, 3.674, 10.748], [-11.688, 3.678, 10.738], [-17.714, 3.668, 10.756], [-4.465, 4.382, 11.421], [-10.39, 4.378, 11.437], [-16.407, 4.377, 11.429], [-4.466, 1.247, 11.535], [-10.378, 1.244, 11.555], [-16.419, 1.243, 11.543], [-1.507, 1.069, 12.012], [-7.422, 1.069, 12.028], [-13.4, 1.088, 11.888], [-0.059, 2.394, 12.484], [-5.969, 2.387, 12.483], [-11.937, 2.383, 12.448], [-2.957, 2.388, 12.475], [-8.867, 2.398, 12.493], [-14.866, 2.382, 12.442], [-4.463, 3.633, 12.906], [-10.389, 3.628, 12.926], [-16.409, 3.627, 12.917], [-1.526, 3.516, 13.37], [-7.398, 3.515, 13.381], [-13.403, 3.515, 13.244], [-1.53, 0.365, 13.521], [-7.39, 0.363, 13.539], [-13.405, 0.363, 13.392], [-2.868, 1.04, 14.2], [-8.702, 1.017, 14.278], [-14.754, 1.014, 14.056], [-0.215, 1.022, 14.248], [-6.047, 1.037, 14.212], [-12.06, 1.013, 14.065], [-4.454, -0.023, 14.444], [-10.417, 0.057, 14.421], [-16.387, 0.048, 14.415], [-4.428, 3.482, 16.774], [-3.124, 5.907, 16.646], [-6.99, 3.515, 16.708], [-5.74, 5.908, 16.645], [-9.555, 3.511, 16.772], [-8.316, 5.91, 16.625], [-12.088, 3.537, 16.759], [-10.844, 5.952, 16.812], [-14.635, 3.537, 16.754], [-13.357, 5.938, 16.724], [-17.17, 3.51, 16.773], [-15.877, 5.95, 16.798], [-19.733, 3.515, 16.709], [-18.416, 5.909, 16.63], [-5.704, 4.352, 18.79], [-4.429, 6.708, 18.786], [-8.246, 4.369, 18.807], [-6.988, 6.729, 18.768], [-10.805, 4.358, 18.828], [-9.522, 6.732, 18.819], [-13.362, 4.377, 18.84], [-12.097, 6.752, 18.84], [-15.918, 4.358, 18.824], [-14.626, 6.752, 18.835], [-18.476, 4.366, 18.808], [-17.199, 6.73, 18.816], [-3.152, 4.352, 18.793], [-19.737, 6.73, 18.772], [-4.428, 3.543, 20.962], [-3.151, 5.914, 20.962], [-6.98, 3.543, 20.962], [-5.704, 5.914, 20.962], [-9.532, 3.543, 20.962], [-8.256, 5.914, 20.962], [-12.085, 3.543, 20.962], [-10.809, 5.914, 20.962], [-14.637, 3.543, 20.962], [-13.361, 5.914, 20.962], [-17.19, 3.543, 20.962], [-15.914, 5.914, 20.962], [-19.742, 3.543, 20.962], [-18.466, 5.914, 20.962], [-5.704, 4.333, 23.09], [-4.428, 6.705, 23.09], [-8.256, 4.333, 23.09], [-6.98, 6.705, 23.09], [-10.809, 4.333, 23.09], [-9.532, 6.705, 23.09], [-13.361, 4.333, 23.09], [-12.085, 6.705, 23.09], [-15.914, 4.333, 23.09], [-14.637, 6.705, 23.09], [-18.466, 4.333, 23.09], [-17.19, 6.705, 23.09], [-3.151, 4.333, 23.09], [-19.742, 6.705, 23.09]]}, "run_times": ["search of a film's placings with PET-MAD (140 atoms): 78 s on 16 vCPUs (AMD EPYC).", "r²SCAN+rVV10 relaxation of a slab, 5 runs (56 to 140 atoms): 92 to 702 s each on 16 vCPUs (AMD EPYC, Intel Xeon).", "r²SCAN+rVV10 levels of a slab (140 atoms): 105 s on 16 vCPUs (AMD EPYC)."]}